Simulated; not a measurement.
{"formula": "SrRhGe3", "space_group": "I4mm", "property": "electric field gradients and quadrupole couplings", "method": {"name": "r²SCAN", "program": "dft", "known_error": "In our tests on 74 crystals, 83 quadrupole couplings of various elements lay typically 10% from the measured ones, and within 25% four times in five, though small ones can be far off."}, "notes": ["The gradients are for atoms at rest. Vzz is the tensor's principal value of largest size. A coupling is the size of eQVzz/h, for the isotope's tabulated quadrupole moment Q (Stone, IAEA, INDC(NDS)-0833, 2021). A site's number counts its element's sites in the structure's order."], "caution": "Some of these results are doubtful; see the notes after them.", "values": {"sites": {"Sr": {"Vzz_1e21_V_per_m2": 1.23, "asymmetry": 0.0, "isotope": "87Sr", "quadrupole_coupling_size_MHz": 9.09, "highest_NQR_line_MHz": 1.51}, "Rh": {"Vzz_1e21_V_per_m2": -1.16, "asymmetry": 0.0}, "Ge1": {"Vzz_1e21_V_per_m2": -8.66, "asymmetry": 0.0, "Vzz_axis": "along c (towards a neighbouring Rh)", "isotope": "73Ge", "quadrupole_coupling_size_MHz": 41.0, "highest_NQR_line_MHz": 6.84}, "Ge2": {"Vzz_1e21_V_per_m2": 15.0, "asymmetry": 0.07, "Vzz_axis": "at right angles to c", "isotope": "73Ge", "quadrupole_coupling_size_MHz": 71.1, "highest_NQR_line_MHz": 11.8}}}, "structure": {"cell": {"a": 4.454, "c": 10.133}, "sites": [["Sr", "2a", 0, 0, 0], ["Rh", "2a", 0, 0, 0.3509], ["Ge", "2a", 0, 0, 0.5904], ["Ge", "4b", 0, 0.5, 0.2467]], "relaxed_in": "r²SCAN", "starting_structure": "a calculated one from the Open Quantum Materials Database"}, "ground_state": {"method": "r²SCAN", "program": "dft", "energy_above_hull_meV_per_atom": 0, "magnetic_order": "none"}, "notes_on_the_results": {"notes": ["By Löwdin's projections, Ge1's p orbital along the axis of Vzz holds 0.96 electrons, and the two across it 0.86 each on average; Ge2's p orbital along the axis of Vzz holds 0.71 electrons, and the two across it 0.95 each on average. These counts move charge from anions to cations, so they compare only between sites with like neighbours, and to about 0.03 electron. They can explain a change of tens of percent in a gradient, but no smaller one.", "At Sr and Rh, a coarser mesh of k-points may change the gradient by up to a quarter, or by 0.04 × 10²¹ V/m² where it is small."]}, "run_times": {"this_property": ["r²SCAN single point with electric field gradients, 2 runs (5 atoms): 12 s (2,025 k-points) and 41 s (3,888 k-points) on 4 vCPUs.", "r²SCAN single point (5 atoms, 864 k-points): 22 s on 4 vCPUs (Intel Xeon).", "Together these used 5.0 vCPU-minutes."]}}